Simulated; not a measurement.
{"formula": "Bi2MgPtO6", "space_group": "P2_1/c", "property": "Seebeck coefficient against doping and temperature", "of": {"carriers": "electrons"}, "method": {"name": "Boltzmann equation at a constant relaxation time, on r²SCAN's bands with spin–orbit coupling", "program": "The DFT code and BoltzTraP2 26.3.1", "known_error": "In our only tests with gaps over 1 eV in r²SCAN, on three oxides and TiCoSb, whose gaps reach 2.2 eV, it fell short of all 14 measured coefficients, typically by a third."}, "notes": ["BoltzTraP2 interpolated the bands from 310 k-points that symmetry leaves distinct, and misses further points near the edges by about 1 meV.", "Each mass is that of one parabolic band with as many electrons and the same conductivity or Seebeck coefficient.", "The values without an axis are for grains of all orientations side by side. In so low a symmetry the axes are the conductivity's principal ones, which are found anew at each doping and temperature.", "While one sign of carrier conducts, the coefficient depends on how the relaxation time changes with energy, and not on its length. The second set of values has scattering in proportion to the density of states, which in doped crystals missed measurements by more, nearly always falling short, and sometimes had the wrong sign.", "The highest power factor is sought among the dopings of 10¹⁷ to 10²¹ per cm³ that give the coefficient the carriers' own sign, and leave the Fermi level within 0.5 eV of the gap.", "Doping only moves the Fermi level in the static crystal's bands, which is crude at 10²¹ per cm³. Phonon drag and polarons are left out, and whether the crystal can be so doped or so heated isn't calculated.", "The remaining notes are on the crystal's structure and ground state.", "In our tests on compounds of Rh, Ir, Pd, Pt or Au with oxygen or a halogen, the gap in r²SCAN was typically 30 to 50% narrower than HSE06's, which may itself be too wide.", "With spin–orbit coupling a gap in r²SCAN is usually too narrow, so it needn't be nearer the real one than the gap without."], "caution": "Some of these results are doubtful; see the notes after them.", "values": {"net_doping_per_cm3": [1e+18, 1e+19, 1e+20, 1e+21], "seebeck_coefficient_microvolt_per_K": {"300 K": [-565, -369, -188, -58], "600 K": [-665, -467, -273, -106], "900 K": [-716, -518, -321, -137]}, "seebeck_coefficient_with_scattering_by_density_of_states_microvolt_per_K": {"300 K": [-478, -286, -128, -21], "600 K": [-593, -396, -208, -52], "900 K": [-650, -452, -257, -83]}, "seebeck_coefficient_by_axis_microvolt_per_K": {"best conducting": {"300 K": [-561, -365, -183, -59], "600 K": [-662, -464, -271, -110], "900 K": [-717, -519, -323, -144]}, "second": {"300 K": [-568, -372, -189, -56], "600 K": [-664, -466, -271, -100], "900 K": [-711, -513, -316, -130]}, "third": {"300 K": [-569, -374, -193, -60], "600 K": [-671, -473, -279, -105], "900 K": [-718, -520, -323, -135]}}, "conductivity_over_relaxation_time_1e18_per_ohm_m_s": {"300 K": [0.03, 0.3, 3.0, 28], "600 K": [0.029, 0.29, 2.8, 25], "900 K": [0.026, 0.26, 2.5, 22]}, "conductivity_over_relaxation_time_by_axis_1e18_per_ohm_m_s": {"best conducting": {"300 K": [0.038, 0.38, 3.7, 33], "600 K": [0.035, 0.35, 3.4, 30], "900 K": [0.031, 0.31, 3.1, 27]}, "second": {"300 K": [0.028, 0.28, 2.8, 26], "600 K": [0.027, 0.27, 2.7, 23], "900 K": [0.024, 0.24, 2.3, 20]}, "third": {"300 K": [0.025, 0.25, 2.5, 24], "600 K": [0.024, 0.24, 2.4, 22], "900 K": [0.022, 0.22, 2.2, 20]}}, "undoped_seebeck_coefficient_microvolt_per_K": {"900 K": -678}, "undoped_seebeck_coefficient_with_scattering_by_density_of_states_microvolt_per_K": {"900 K": -900}, "undoped_seebeck_coefficient_by_axis_microvolt_per_K": {"best conducting": {"900 K": -569}, "second": {"900 K": -796}, "third": {"900 K": -723}}, "undoped_conductivity_over_relaxation_time_1e18_per_ohm_m_s": {"900 K": 0.00037}, "undoped_conductivity_over_relaxation_time_by_axis_1e18_per_ohm_m_s": {"best conducting": {"900 K": 0.00048}, "second": {"900 K": 0.00032}, "third": {"900 K": 0.00032}}, "undoped_carriers_of_each_sign_per_cm3": {"900 K": 1.2e+16}, "fermi_level_above_the_conduction_band_bottom_eV": {"300 K": [-0.09, -0.03, 0.04, 0.19], "600 K": [-0.26, -0.14, -0.01, 0.17], "900 K": [-0.45, -0.27, -0.08, 0.14]}, "conductivity_mass_in_electron_masses": {"300 K": [0.93, 0.93, 0.93, 1.0], "600 K": [0.98, 0.98, 0.99, 1.1], "900 K": [1.1, 1.1, 1.1, 1.3]}, "seebeck_mass_in_electron_masses": {"300 K": [1.7, 1.8, 1.9, 2.0], "600 K": [1.9, 1.9, 1.9, 1.9], "900 K": [1.9, 1.9, 1.9, 1.8]}, "highest_power_factor_over_relaxation_time_1e10_W_per_m_K2_s": {"300 K": 12, "600 K": 31, "900 K": 44}, "doping_at_that_power_factor_per_cm3": {"300 K": 3e+20, "600 K": 5e+20, "900 K": 7e+20}, "seebeck_coefficient_at_that_power_factor_microvolt_per_K": {"300 K": -126, "600 K": -148, "900 K": -169}, "gap_of_these_bands_eV": 1.7}, "structure": {"cell": {"a": 5.541, "b": 5.76, "c": 9.509, "beta": 123.99}, "sites": [["Bi", "4e", 0.2332, 0.0658, 0.7281], ["Mg", "2a", 0, 0, 0], ["Pt", "2d", 0.5, 0, 0.5], ["O", "4e", 0.1632, 0.0387, 0.2563], ["O", "4e", 0.2076, 0.6806, 0.0215], ["O", "4e", 0.3447, 0.2259, 0.0615]], "relaxed_in": "r²SCAN", "starting_structure": "a calculated one from the Alexandria database"}, "ground_state": {"method": "r²SCAN", "program": "dft", "energy_above_hull_meV_per_atom": 20, "magnetic_order": "none"}, "notes_on_the_results": {"notes": ["The bands have a gap of 1.70 eV, against a gap of 1.81 eV without spin–orbit coupling.", "Within 0.3 eV of their bottom, the conduction bands have minima at the zone-boundary point k = (0.5, 0.5, −0.5) (one valley), at Γ (one valley, 0.02 eV higher), at the zone-boundary point k = (0.5, 0.5, −0.5) (one valley, 0.04 eV higher) and at the zone-boundary point k = (0.5, 0, 0) (one valley, 0.26 eV higher). Here k is in the reciprocal axes of the conventional cell. Valleys with a barrier of under 15 meV between them count as one.", "The undoped values hang on the gap, and the coefficient above all on the assumption that electrons and holes have the same relaxation time. At 900 K they hold only for a perfect crystal, since a real one's defects can outnumber so few carriers. At 900 K the coefficient can be tens of μV/K off, since the sums count no state over 18 kT from the Fermi level. At 300 and 600 K the gap is too wide for the sums to give them."]}, "run_times": {"this_property": ["r²SCAN+SOC single point with band energies, 4 runs (20 atoms, 36 k-points): from 26 s (bands at 53 k-points) to 40 s (bands at 56 k-points) on 16 vCPUs, summing to 2.1 min.", "BoltzTraP2, band interpolation and Boltzmann transport (20 atoms, 11 bands, 310 irreducible k-points): 6 s on 4 vCPUs (AMD EPYC).", "BoltzTraP2, band interpolation and search for valleys (20 atoms, 11 bands, 310 irreducible k-points): 3 s on 4 vCPUs (AMD EPYC).", "Together these used 34 vCPU-minutes."]}}